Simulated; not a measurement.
{"formula": "CsKPtS2", "space_group": "Imm2", "property": "refractive index and optical absorption", "method": {"name": "r²SCAN+rVV10 by independent particles, moved to HSE06's gap, without excitons, local fields, phonons or spin–orbit coupling", "program": "dft", "known_error": "In our tests on 54 crystals with direct gaps over 1.2 eV, it missed the refractive index measured below the gap by 3% on average, while Abbe numbers were about a quarter too high, and absorption near the edge was often only half the measured."}, "notes": ["If p, d or f levels of Pt form a band edge, spin–orbit coupling mixes them, which can brighten a weak or forbidden transition, though not one that parity forbids, and can shrink the spread between polarisations.", "The onsets share the error of HSE06's gap. In our tests on nine compounds of Pd, Pt or Ir without moments, none an oxide, fluoride or chloride, HSE06 missed the measured gap by 0.3 eV on average, either way.", "Coordinates of k are in the reciprocal axes of the conventional cell.", "The remaining notes are on the crystal's structure and ground state.", "The gap in r²SCAN+rVV10 is typically 20 to 30% too narrow, by our tests."], "caution": "Some of these results are doubtful; see the notes after them.", "structure": {"cell": {"a": 3.653, "b": 7.338, "c": 9.874}, "sites": [["Cs", "2a", 0, 0, 0], ["K", "2a", 0, 0, 0.3849], ["Pt", "2b", 0, 0.5, 0.1866], ["S", "4d", 0, 0.2074, 0.6873]], "relaxed_in": "r²SCAN+rVV10", "starting_structure": "a calculated one from the Open Quantum Materials Database"}, "values": {"refractive_index_at_long_wavelengths": 2.29, "electronic_permittivity": 5.25, "refractive_index_at_589_nm": 2.43, "refractive_index_at_589_nm_by_polarisation": {"along a": 2.78, "along b": 2.37, "along c": 2.09}, "birefringence_at_long_wavelengths": 0.54, "birefringence_at_589_nm": 0.69, "abbe_number": null, "onset_of_direct_absorption_at_1_per_μm_eV": 2.99, "onset_above_band_gap_eV": 0.63, "onset_of_direct_absorption_at_10_per_μm_eV": 3.52, "direct_absorption_at_589_nm_per_μm": 0, "efficiency_of_an_ideal_solar_cell_0.5_μm_thick_by_direct_absorption_percent": 3.5}, "ground_state": {"method": "r²SCAN+rVV10", "program": "dft", "energy_above_hull_meV_per_atom": 31, "magnetic_order": "none"}, "notes_on_the_results": {"notes": ["Every transition is moved up by 0.88 eV, which makes the least direct gap 2.96 eV, as in HSE06. The band gap in HSE06 is 2.36 eV, and without phonons nothing is absorbed between the two.", "The transition across r²SCAN+rVV10's least direct gap, at the zone-boundary point k = (0.5, 0.5, 0.5), is weak: its Kane energy 2|p|²/m is 0.06 eV, as a mean over polarisations (0.18 along a, 0.01 along b and 0.00 along c). The first transition at that point whose mean Kane energy is 1 eV or more lies 1.23 eV higher.", "Some polarisation reaches 1 per μm at 2.97 eV, and at 3.11 eV all of them do, a spread of 0.14 eV. By axis, it is first reached at 2.97 eV along a, 3.05 eV along b and 3.11 eV along c.", "Up to 10 eV, the mean ε₂, smoothed by 0.1 eV, has peaks of 8.8 at 4.3 eV and 6.2 at 6.2 eV.", "The mean index rises by 0.1329 from 656 to 486 nm, for an Abbe number of 10.8, which doesn't count, since with phonons the crystal would absorb some of that light across its indirect gap.", "Sunlight (AM1.5G) offers 8.1 mA/cm² above the band gap of 2.36 eV, of which a film 500 nm thick on a mirror, with no reflection at its front, absorbs 1.9 by direct transitions. With only the radiative loss of a perfect absorber with that gap, a film's efficiency would be 3.5%. With so indirect a gap a real film also absorbs with a phonon's help, as silicon does, and could be far more efficient."]}, "run_times": {"this_property": ["HSE06 single point with band energies (5 atoms, 135 k-points, bands at 8 k-points): 18 s on 16 vCPUs (Intel Xeon).", "r²SCAN+rVV10 single point with independent-particle optics (5 atoms, 135 k-points, 54 bands, k·p interpolation between the k-points): 34 s on 4 vCPUs (Intel Xeon).", "r²SCAN+rVV10 single point with independent-particle optics (5 atoms, 135 k-points, 1 k-point for the optics, 15 empty bands): 21 s on 4 vCPUs (Intel Xeon).", "Together these used 8.5 vCPU-minutes."]}}